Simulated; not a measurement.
{"step": "Ru(chd)(CO)3* → Ru(chd)(CO)2* + CO*", "covered_by": "CH3CH(CH2)CH3*, 3 in the cell, or 1.9 a nm²", "abbreviations": {"CH3CH(CH2)CH3": "isobutyl, C4H9", "chd": "1,3-cyclohexadiene, C6H8"}, "face": "RuAl(100)", "about": "Part of a network of reactions for the thermal atomic layer deposition of RuAl on itself. The slab was cut from the crystal at rev-vdW-DF2's lattice (a = 2.993 Å), and is 8.8 Å thick, with its lowest 57% of atoms held and Al outermost. In rev-vdW-DF2 it had the lowest surface energy of 8 endings of 5 low-index faces that aren't polar, each in its smallest cell, at chemical potentials midway between those of the film's equilibria with its two neighbouring solids. In rev-vdW-DF2's tests of this slab with Cl, CO and an adatom, a finer k-mesh than the energies' moved an energy of adsorption by up to 0.02 eV (0.9%), a wider cell (where the site was the same) by 0.02 eV (0.9%), and more held layers by 0.02 eV (1.2%), where the percentages are of those energies' mean size.", "method": "Plane-wave PAW DFT in our DFT code. rev-vdW-DF2 made the structures and vibrations, from starts that learned potentials proposed, and r²SCAN+rVV10, optB88-vdW and RPBE are single points on those structures. optB88-vdW is close kin to rev-vdW-DF2, so their agreement shows little. RPBE has no dispersion, so it binds large fragments too weakly, to the slab and to each other. A star marks what is adsorbed. Energies are electronic, with no zero-point energy unless they say so. PET-MAD ran with D3 dispersion. The slab is Al72Ru54, with its lowest 72 atoms held, in a cell of 1.61 nm² by 27.5 Å, with a dipole correction. Its k-mesh is 2×2 shifted for structures and 3×3 for energies, which are extrapolated from a Gaussian smearing of 0.2 eV. Each energy had a search for lower electronic states. rev-vdW-DF2's also tested for a magnet, and the other methods have spin only where it found one. In a bond or a structure the slab's atoms are marked (s) and the layer's (l), and z is from the slab's highest atom under the layer alone. Atoms count as bonded within 1.22 times the sum of their covalent radii plus 0.1 Å, and hollows of different stacking aren't told apart. Wavenumbers are with the slab held still, so by the reduced mass the stretch of a bond to one of its atoms is too low, by up to about half where that atom is much the lighter. The layer is held still too, so the stretch of a heavy atom's bond to one of its light atoms can be several times too low. The layer's copies are spectators, and whatever the equation names is added to them. Every structure has that same count, which stay whole on the slab but are arranged anew, and its energy is taken against the layer alone, as its own search arranged it, which needn't be the lowest way. What is added can squeeze the spectators into the rest of a small cell, which can cost more than on a wide face at this coverage. Only a metal atom that is added, bare or in a complex, may bond to spectators, and not if one of its ligands is their like. Any other bond to one counts as another species, and so as another step. Whether such a layer would form, or last at a process's temperature, isn't tested here. Each reactant and product is at its lowest found, in a cell of its own with the whole layer. But Ru(chd)(CO)3* was sought by landing the free molecule, so a lower form may lie behind a barrier. A path may pass through such a form, and the values still count from the given one.", "the_layer_alone_in_rev-vdW-DF2": {"copies_by_their_bonds": {"C to 1 Al": 3}}, "search": "The learned potential PET-MAD began 18 scans and 40 guesses with the bonds half made, tried tops in 96 further arrangements of the spectators, and refined the lowest. Another search began from a low pose of Ru(chd)(CO)3* that DFT had relaxed, and DFT also tried pulling that apart. DFT tried only the lowest few paths, and a lower one may exist. Moves between sites, of the spectators too, are taken to be faster than the step.", "known_errors": ["Against 15 barriers of small molecules on Ru, Rh, Ir and NiAl, derived from measurements (three are those of functionals that match molecular beams, one of them RPBE), the mean absolute error was 0.41 eV (46% of the mean size) in rev-vdW-DF2, 0.50 (55%) in r²SCAN+rVV10, 0.35 (39%) in optB88-vdW and 0.16 (18%) in RPBE. On average rev-vdW-DF2 put the 7 from the gas 0.56 eV (77%) too low, the 5 splittings on the surface 0.29 eV (31%) too low and the 3 recombinations 0.28 eV (22%) too high. In rev-vdW-DF2, 29 differences between them of over 0.2 eV (0.87 on average) were 58% off, and 86% had the right sign. So rev-vdW-DF2 missed our pass mark (0.2 eV and 25%, with differences under 50% off and 85% right in sign). RPBE met it. Trends between faces are barely tested. No measured case had a halogen, a precursor or a large ligand, or was on Mo or a silicide.", "In all 26 whole reactions that were checked against tabulated enthalpies (of metal halides, carbonyls and RuO₄), all four methods put the way from the gaseous precursor to the film too far uphill, by a mean 1.6 to 1.9 eV a molecule (47% to 57% of the mean size). Their spread doesn't show this error, and how it's shared among the steps is unknown.", "That check is of clean faces. Among spectators only two values were checked, water's binding among O on Ru and CO's barrier to burning among O on Rh (with 0.44 of a layer, against the measured 0.5), and the mean absolute error was 0.18 eV (20% of the mean size) in rev-vdW-DF2, 0.33 (37%) in r²SCAN+rVV10, 0.18 (21%) in optB88-vdW and 0.27 (30%) in RPBE. These are too few for a pass.", "A lower arrangement may exist. A fragment that is no step's reactant has seldom had such a start.", "Of 161 random states and tops on covered faces, a search twice as long from another seed found one lower by over 0.1 eV for 29 (18%), by 1.12 eV at most, and only a higher one for 25. It found one for 1 of the 2 that had none.", "In 14 random cases with no spin in the narrower cells, VASP's r²SCAN+rVV10 gave the saddles' heights over their two ends within 0.008 eV of this program's on average (1.0% of their mean size), and 0.04 eV at worst."], "outcome": "The top is a saddle that was converged on DFT's forces, with a negative curvature along its mode. DFT relaxations from its two sides gave the structures before and after it. Those could stop at 0.05 eV/Å, so either may be a shelf and no true minimum. It's the highest point of a path of several stages, not all of which DFT followed.", "top_above_the_reactants_eV": {"covered": {"rev-vdW-DF2": 0.65, "r²SCAN+rVV10": 0.67, "optB88-vdW": 0.69, "RPBE": 1.01, "range": "0.36 eV, 48% of their mean size (0.04 eV without RPBE)"}, "clean": {"rev-vdW-DF2": 0.59, "r²SCAN+rVV10": 0.61, "optB88-vdW": 0.63, "RPBE": 0.87}}, "top_above_the_free_molecule_eV": {"covered": {"rev-vdW-DF2": -1.1, "r²SCAN+rVV10": -1.09, "optB88-vdW": -1.34, "RPBE": 1.19, "range": "2.53 eV, 214% of their mean size (0.25 eV without RPBE)", "signs": "differ, but only by RPBE's"}, "clean": {"rev-vdW-DF2": -0.92, "r²SCAN+rVV10": -0.9, "optB88-vdW": -1.06, "RPBE": 0.92}}, "rise_of_the_top_from_the_clean_face_eV": {"rev-vdW-DF2": -0.18, "r²SCAN+rVV10": -0.19, "optB88-vdW": -0.28, "RPBE": 0.27, "range": "0.55 eV, 239% of their mean size (0.10 eV without RPBE)", "signs": "differ, but only by RPBE's"}, "rates": {"about": "By transition-state theory, at kT/h over the highest in free energy of the top and the two sides, with no tunnelling, diffusion or count of equivalent paths. Where two fragments meet, a constant is per site, and is to be multiplied by both coverages. The adsorbate's atoms vibrate harmonically on a rigid slab, with imaginary modes and those under 50 cm⁻¹ raised to that, which understates the entropy of what is loosely bound. They leave out the layer's own vibrations and the entropy of its arrangements. The products apart have no energy here, so no rise to them is counted.", "°C": [200, 300, 400], "forward": {"rev-vdW-DF2_zero_point_change_to_the_top_eV": -0.03, "rev-vdW-DF2_prefactor_over_the_top_at_300_°C_per_s": "7.1e+11", "log10_rate_constant_per_s": {"rev-vdW-DF2": [5.2, 6.3, 7.2], "r²SCAN+rVV10": [5.0, 6.2, 7.0], "optB88-vdW": [4.7, 6.0, 6.9], "RPBE": [1.4, 3.2, 4.5], "range": [3.8, 3.1, 2.7], "range_without_RPBE": [0.5, 0.3, 0.3]}}, "from_the_gas": {"about": "Of an ideal gas that is trapped at every collision, and then either leaves or takes this step, on 15 sites a nm². It assumes a free way to where the path begins, which may be a ready hole in the layer, so the real chance may be orders of magnitude lower.", "collisions_per_site_and_s_at_10_Pa": [5000.0, 4500.0, 4200.0], "log10_chance_per_collision_if_the_way_in_is_free": {"rev-vdW-DF2": [0.0, 0.0, -0.1], "r²SCAN+rVV10": [0.0, 0.0, -0.1], "optB88-vdW": [0.0, 0.0, 0.0], "RPBE": [-20.2, -18.0, -16.4], "range": [20.2, 18.0, 16.4], "range_without_RPBE": [0.0, 0.0, 0.1]}}}, "in_rev-vdW-DF2": {"apart": {"Ru(chd)(CO)3*": "Ru to 1 Al; C to 1 Al; O to 1 Al (×2)"}, "along_the_path": {"before": {"eV_against_the_top_on_the_structures_mesh": -0.39, "parting_Ru1–C18_Å": 2.22, "bonded": "Ru to 1 Al; C to 1 Al; O to 1 Al (×2)"}, "top": {"eV_against_the_top_on_the_structures_mesh": 0.0, "parting_Ru1–C18_Å": 2.85, "bonded": "Ru to 1 Al; O to 1 Al (×3); C to 3 Al and 1 Ru"}, "after": {"eV_against_the_top_on_the_structures_mesh": -0.12, "parting_Ru1–C18_Å": 3.51, "bonded": "Ru to 1 Al; O to 1 Al (×3); C to 2 Al and 1 Ru"}}, "at_the_top": {"bonds_to_the_slab_Å": {"Ru1–Al(s)": [2.67], "O17–Al(s)": [2.07], "C18–Al(s)": [1.96, 2.34, 2.45], "C18–Ru(s)": [2.35], "O19–Al(s)": [1.85], "O21–Al(s)": [2.05]}, "own_bonds_Å": {"Ru1–C2": 2.21, "Ru1–C4": 2.21, "C2–C4": 1.42, "Ru1–C6": 2.27, "C4–C6": 1.44, "C6–C8": 1.51, "C8–C11": 1.53, "Ru1–C14": 2.29, "C2–C14": 1.43, "C11–C14": 1.51, "Ru1–C16": 1.85, "C16–O17": 1.2, "C18–O19": 1.33, "Ru1–C20": 1.83, "C20–O21": 1.21}, "bader_charge_e": -2.74, "bader_charges_e": {"Ru1": 0.42, "C2": -0.1, "C4": -0.11, "C6": -0.14, "C8": 0.06, "C11": 0.05, "C14": -0.12, "C16": 0.74, "O17": -1.29, "C18": -0.32, "O19": -1.3, "C20": 0.67, "O21": -1.31}, "work_function_eV": {"the_layer_alone": 3.76, "with_it": 3.73}, "wavenumbers_cm-1": "27i 52 63 67 89 123 131 137 154 174 182 216 231 254 275 291 327 406 443 450 491 493 519 525 546 558 576 588 613 763 794 812 840 872 892 898 966 987 999 1060 1075 1097 1121 1146 1199 1240 1285 1312 1374 1382 1405 1421 1429 1669 1743 2781 2884 2905 2926 3007 3062 3082 3096", "to_the_nearest_spectators_Å": ["H9–H(l) 2.28", "H7–H(l) 2.34", "O21–H(l) 2.91"], "structure_Å": "Ru1 0.00 0.00 2.65; C2 -0.34 -0.82 4.67; H3 -0.47 -0.10 5.49; C4 0.95 -1.21 4.23; H5 1.86 -0.82 4.71; C6 0.98 -2.01 3.04; H7 1.97 -2.22 2.62; C8 -0.01 -3.15 2.94; H9 0.34 -4.00 3.55; H10 -0.03 -3.52 1.89; C11 -1.43 -2.72 3.36; H12 -1.82 -3.40 4.14; H13 -2.13 -2.79 2.51; C14 -1.43 -1.30 3.88; H15 -2.42 -0.87 4.07; C16 -1.14 1.41 2.29; O17 -1.84 2.26 1.83; C18 -2.09 -0.66 0.83; O19 -3.19 -0.21 1.42; C20 1.42 1.05 2.17; O21 2.27 1.81 1.79; Al(s) 0.15 -0.13 -0.01; Al(s) -1.98 2.11 -0.24; Ru(s) -1.93 -0.08 -1.43; Al(s) -4.11 -0.04 -0.17; Al(s) -1.90 -2.31 -0.21; Al(s) 2.33 2.06 -0.24; H(l) -0.17 -6.21 3.80; H(l) 3.61 -3.87 2.43; H(l) 4.27 2.05 3.89"}}, "notes": ["In RPBE the reactant lies above the free molecule at this structure, so barriers and rates from that state mean little there."], "doubts": ["The barrier to getting through the layer from the gas has no estimate here, and may be what limits this step."], "run_times": ["a search for a fragment's layers with the learned potential PET-MAD (269 atoms): 10,760 s on 16 vCPUs (AMD EPYC).", "anneals by molecular dynamics, and relaxations with a learned potential, and not DFT (165 atoms): 103 s on one shared H100.", "relaxations with a learned potential, and not DFT (165 atoms): 2 s on one shared H100.", "rev-vdW-DF2 relaxation of a slab in our DFT code, 4 runs (165 atoms): 365 to 1,271 s each on 16 vCPUs (AMD EPYC, Intel Xeon).", "rev-vdW-DF2 single point on a slab in our DFT code, with a search for lower electronic states, 2 runs (165 atoms): 56 to 373 s each on 16 vCPUs (AMD EPYC, Intel Xeon).", "a search for a fragment's poses with the learned potential PET-MAD (147 atoms): 1,534 s on 16 vCPUs (AMD EPYC).", "a search for a step's saddles with the learned potential PET-MAD, 3 runs (147 to 186 atoms): 2,668 to 4,771 s each on 16 vCPUs (AMD EPYC).", "a search for a fragment's poses among spectators with the learned potential PET-MAD (186 atoms): 855 s on 16 vCPUs (AMD EPYC).", "rev-vdW-DF2 search for a saddle and its ends in our DFT code, with the learned potential PET-MAD choosing the steps, 3 runs (186 atoms): 3,765 to 5,239 s each on 16 vCPUs (AMD EPYC, AMD EPYC 9755, Intel Xeon).", "r²SCAN+rVV10 single point on a slab in our DFT code, with a search for lower electronic states, 2 runs (165 to 186 atoms): 255 to 308 s each on 16 vCPUs (AMD EPYC).", "optB88-vdW single point on a slab in our DFT code, with a search for lower electronic states, 2 runs (165 to 186 atoms): 126 to 169 s each on 16 vCPUs (AMD EPYC, Intel Xeon).", "RPBE single point on a slab in our DFT code, with a search for lower electronic states, 2 runs (165 to 186 atoms): 69 to 73 s each on 16 vCPUs (AMD EPYC).", "a run of our DFT code that needed more memory (186 atoms): 344 s on 16 vCPUs (AMD EPYC).", "rev-vdW-DF2 single point on a slab in our DFT code, with a search for lower electronic states (186 atoms): 344 s on 32 vCPUs (Intel Xeon).", "rev-vdW-DF2 force constants of an adsorbate by finite differences in our DFT code, 4 runs (186 atoms): 1,100 to 2,165 s each on 16 vCPUs (AMD EPYC, Intel Xeon)."]}